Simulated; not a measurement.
{"property": "how strain changes a hop's barrier", "host": "zinc-blende AlAs", "formula": "AlAs", "defect": "an interstitial S", "symbol": "S_i", "method": "Plane-wave PAW DFT, in a supercell of 256 sites with one k-point away from Γ, Gaussian smearing of 0.01 eV and no symmetry, at 0 K and without vibrations, dispersion or spin–orbit coupling. The starts are the lowest form and the highest saddle of the lowest path for long-range travel that a search with elastic bands had found in r²SCAN, without strain and with an older build. r²SCAN relaxed the atoms to 0.005 eV/Å without strain, and to 0.01 at each strain of the series. The saddle, to twice those forces, came from a minimum-mode search that tested its curvature and order once but not its ends, and was mostly followed by relaxations across that mode and our own Newton steps along it. HSE06 and PBEsol each moved the atoms again, without strain. Each method has its own lattice and elastic constants, and its cutoff's middle is 450 eV in r²SCAN, 390 eV in HSE06 and 390 eV in PBEsol. Each relaxed cell was searched for lower electronic states. A strained one starts from the unstrained structure and magnetic order, so another form may come lower under strain. Dipoles come from the stress less the perfect supercell's, averaged over the defect's own symmetry.", "known_error": "This kind missed its check against measurements. The main methods missed five measured migration volumes, all small, by 93% of their mean size on average. Only one was in a host with a gap, germanium, where r²SCAN has the right sign but over twice the size. No saddle's anisotropy was checked. A migration volume can depend on the supercell's size, mostly in oxides and Ge. In r²SCAN a larger supercell changed 13 of 77 migration volumes by over 10% and 0.5 Å³, with a median of 19% among those. Ten of them were among the 32 in oxides, and two among the five in Ge.", "definitions": "Strain and stress are positive in tension. The conventional cell's a lies along x and its b in the plane of x and y, and tensors are listed as xx, yy, zz, yz, xz and xy. The elastic dipole is minus the formation energy's slope in the strain, with the atoms' chemical potentials fixed. The relaxation volume is that energy's slope in the pressure, where 1 Å³ is 6.24 meV/GPa. It's the crystal's change of volume at a fixed number of sites. An atom's listed neighbours are only its nearest, and may leave out bonds that are over about a tenth longer. The barrier is the saddle's energy over the lowest form's, which needn't lie beside it, and leaves out the defect's formation. The migration dipole is the saddle's less the mean over the lowest form's orientations, and a positive migration volume means that pressure raises the barrier. Under biaxial strain the crystal is a film on the named plane with a free face, and under uniaxial stress a bar along the named direction with free sides, both by linear elasticity. Slopes are for the printed orientation under each equivalent plane or direction. The series takes at each sign the one that lowers the energy most, as if the defect could turn, and does so for the form and the saddle separately, so it gives the easiest copy of this hop, which needn't be enough for long-range travel. The barrier's slopes hold only while a strain splits the lowest form's orientations by less than kT.", "notes": ["This charge needn't be the stable one at a given Fermi level."], "host_crystal": {"space_group": "F-43m", "a_b_c_Å": {"r²SCAN": [5.679, 5.679, 5.679], "HSE06": [5.683, 5.683, 5.683], "PBEsol": [5.674, 5.674, 5.674]}, "volume_per_atom_Å3": {"r²SCAN": 22.89, "HSE06": 22.94, "PBEsol": 22.84}, "bulk_modulus_GPa": {"r²SCAN": 76, "HSE06": 76, "PBEsol": 72}, "elastic_constants_in_r²SCAN_GPa": {"C11": 116, "C12": 55, "C44": 58}, "band_gap_eV": {"r²SCAN": 1.81, "HSE06": 2.09, "PBEsol": 1.34}, "gap_under_pressure_meV_per_GPa": {"r²SCAN": -19.6, "HSE06": -21.4, "PBEsol": -23.3}}, "lowest_form": {"charge": 0, "net_spin_μB": 0, "structure_in_r²SCAN": {"point_group_within_0.04_Å": "1", "in_words": "One S lies between the sites, with 1 Al at 2.18 Å and 1 As at 2.23 Å. One As has 1 S at 2.23 Å and 3 Al at 2.40 to 2.47 Å, and lies 0.90 Å from a site of As, which in the perfect crystal has 4 neighbours at a mean 2.46 Å. The host's other largest moves are Al by 0.53 Å.", "nearest_atoms_Å": ["As 0.69 -0.88 0.09", "S -0.69 0.88 -0.09", "Al -1.57 1.49 -1.99", "Al 1.71 -1.84 -1.85", "Al -1.23 -1.85 1.27", "Al 1.62 1.12 1.22"]}, "Bader_charges_and_volumes_in_r²SCAN": "S -1.18 e and 26.1 Å³; As -1.20 e and 30.4 Å³; the perfect host's Al +2.11 e and 7.2 Å³; the perfect host's As -2.11 e and 38.6 Å³", "elastic_dipole_eV": {"r²SCAN": [8.2, 9.9, 11.6, -3.4, 3.6, -5.2], "HSE06": [8.5, 8.8, 11.4, -3.8, 3.9, -5.2], "PBEsol": [7.0, 7.9, 10.4, -2.8, 3.0, -4.2]}, "relaxation_volume_Å3": {"r²SCAN": 21.0, "HSE06": 20.4, "PBEsol": 18.7}}, "saddle": {"charge": 0, "net_spin_μB": 0, "structure_in_r²SCAN": {"point_group_within_0.04_Å": "mm2", "in_words": "One S lies between the sites, with 1 Al at 2.11 Å and 2 As at 2.47 Å. The host's other largest moves are Al by 0.54 Å, As by 0.51 Å and As by 0.51 Å.", "nearest_atoms_Å": ["S 0.00 0.00 0.00", "Al -2.11 0.00 0.00", "As 0.06 1.75 -1.75", "As 0.06 -1.75 1.75"]}, "Bader_charges_and_volumes_in_r²SCAN": "S -1.06 e and 25.1 Å³", "elastic_dipole_eV": {"r²SCAN": [14.0, 9.9, 9.9, -5.0, 0.0, 0.0], "HSE06": [13.5, 9.6, 9.6, -4.7, 0.0, 0.0], "PBEsol": [12.3, 8.5, 8.5, -4.0, 0.0, 0.0]}, "relaxation_volume_Å3": {"r²SCAN": 23.9, "HSE06": 23.1, "PBEsol": 21.8}}, "hop": {"largest_moves_between_its_ends": "S by (0.0, -1.1, 0.6) Å and Al by (0.0, 0.6, -0.7) Å", "barrier_eV": {"r²SCAN": 0.84, "HSE06": 0.92, "PBEsol": 0.77}, "migration_dipole_eV": {"r²SCAN": [4.1, 0.0, 0.0, -5.0, 0.0, 0.0], "HSE06": [3.9, 0.0, 0.0, -4.7, 0.0, 0.0], "PBEsol": [3.9, 0.1, 0.1, -4.0, 0.0, 0.0]}, "migration_volume_Å3": {"r²SCAN": 2.9, "HSE06": 2.7, "PBEsol": 3.0}, "slopes_of_the_barrier": {"meV_per_%_of_biaxial_strain": {"(0 0 1), (0 1 0)": {"r²SCAN": -41, "HSE06": -39, "PBEsol": -39}, "(1 0 0)": {"r²SCAN": 38, "HSE06": 37, "PBEsol": 37}}, "meV_per_%_of_strain_under_uniaxial_stress": {"[1 1 0], [1 -1 0], [1 0 -1], [1 0 1]": {"r²SCAN": -20, "HSE06": -19, "PBEsol": -19}, "[0 1 1]": {"r²SCAN": 69, "HSE06": 66, "PBEsol": 59}, "[0 1 -1]": {"r²SCAN": -32, "HSE06": -30, "PBEsol": -23}}}, "classical_rates_with_an_assumed_prefactor_of_1e13_per_s": {"at_400_°C": {"log10_of_hops_per_s": {"r²SCAN": 6.7, "HSE06": 6.1, "PBEsol": 7.2}, "factor_at_1_GPa_of_pressure": {"r²SCAN": 0.73, "HSE06": 0.75, "PBEsol": 0.72}, "range_of_the_methods_in_decades": 1.1}}}, "agreement_of_the_methods": "Each of the defect's volumes and slopes has 3 methods. Of the 8 that aren't close to zero, they agree on every sign, and their range is a median 9% of the largest size.", "series_in_r²SCAN": {"hydrostatic_pressure": {"volume_change_%": [-1.5, 0.0, 1.5], "pressure_GPa": [1.17, 0.0, -1.1], "lowest_form": {"change_in_formation_energy_meV": [150, 0, -146], "mean_distance_from_S_to_its_1_nearest_Al_Å": [2.177, 2.18, 2.183]}, "saddle": {"change_in_formation_energy_meV": [171, 0, -167], "mean_distance_from_S_to_its_1_nearest_Al_Å": [2.106, 2.11, 2.114]}, "barrier_eV": [0.866, 0.845, 0.824]}, "biaxial_strain_on_(0 0 1)_unless_another_is_named": {"strain_%": [-2.0, -1.0, 0.0, 1.0, 2.0], "stress_GPa": [-2.55, -1.23, 0.0, 1.15, 2.24], "volume_change_per_unit_strain": 1.05, "lowest_form": {"plane": ["(0 0 1)", "(0 0 1)", null, "(1 0 0)", "(1 0 0)"], "change_in_formation_energy_meV": [133, 68, 0, -140, -284], "mean_distance_from_S_to_its_1_nearest_Al_Å": [2.177, 2.173, 2.18, 2.192, 2.202]}, "saddle": {"plane": ["(1 0 0)", "(1 0 0)", null, "(0 0 1)", "(0 0 1)"], "change_in_formation_energy_meV": [131, 66, 0, -147, -298], "mean_distance_from_S_to_its_1_nearest_Al_Å": [2.112, 2.111, 2.11, 2.115, 2.121]}, "barrier_eV": [0.843, 0.842, 0.845, 0.837, 0.83]}, "uniaxial_stress_along_[1 1 0]_unless_another_is_named": {"strain_%": [-1.0, 0.0, 1.0], "stress_GPa": [-1.2, 0.0, 1.15], "volume_change_per_unit_strain": 0.52, "lowest_form": {"direction": ["[1 1 0]", null, "[0 1 -1]"], "change_in_formation_energy_meV": [-22, 0, -102], "mean_distance_from_S_to_its_1_nearest_Al_Å": [2.171, 2.18, 2.181]}, "saddle": {"direction": ["[0 1 1]", null, "[0 1 -1]"], "change_in_formation_energy_meV": [-19, 0, -82], "mean_distance_from_S_to_its_1_nearest_Al_Å": [2.11, 2.11, 2.109]}, "barrier_eV": [0.847, 0.845, 0.865]}}, "run_times": ["r²SCAN relaxation and search for lower states of the perfect supercell, in the DFT code (256 atoms): 180 s on 32 vCPUs (AMD EPYC).", "r²SCAN relaxation and search for lower states, in the DFT code (257 atoms): 372 s on 32 vCPUs (Intel Xeon 6975P-C).", "r²SCAN relaxations and searches for lower states under strain of the perfect supercell, in the DFT code, 6 runs (256 atoms): 497 to 1,058 s each on 32 vCPUs (AMD EPYC, AMD EPYC 9755, Intel Xeon).", "r²SCAN relaxations and searches for lower states under strain, in the DFT code (257 atoms): 3,391 s on 32 vCPUs (AMD EPYC 9755).", "r²SCAN saddle search and search for lower states, in the DFT code (257 atoms): 1,656 s on 32 vCPUs (AMD EPYC 9755).", "r²SCAN saddle searches and searches for lower states under strain, in the DFT code (257 atoms): 2,924 s on 32 vCPUs (AMD EPYC 9755).", "HSE06 relaxation and search for lower states of the perfect supercell, in the DFT code (256 atoms): 62 s on one H200.", "HSE06 relaxation and search for lower states, in the DFT code (257 atoms): 76 s on one H100.", "HSE06 saddle search and search for lower states, in the DFT code (257 atoms): 68 s on one H100.", "PBEsol relaxation and search for lower states of the perfect supercell, in the DFT code (256 atoms): 256 s on 16 vCPUs (AMD EPYC).", "PBEsol relaxation and search for lower states, in the DFT code (257 atoms): 551 s on 16 vCPUs (Intel Xeon 6975P-C).", "PBEsol saddle search and search for lower states, in the DFT code (257 atoms): 526 s on 16 vCPUs (AMD EPYC 9755)."]}